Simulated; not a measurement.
{"series": "Ions by the loss of OH from ZrF(OH)ₙ, in the gas", "what_changes": "the number of OH ligands, n", "about": "These values are gathered from the members' own records, and the series may have further members that aren't given here. A pair of members is compared in the methods that have both. The methods disagree on it if two put it in opposite orders, each by more than any stated margin, and it's otherwise too close to tell if one is within that margin. Signs are counted likewise. A percentage is null where the mean size is within the margin. Agreement between methods doesn't show that they're right.", "quantities": [{"quantity": "the threshold at 0 K of dissociative attachment, with the electron on what is lost, in eV", "methods_and_checks": ["A threshold is the least energy that an electron has to bring for the parts at rest, with no barrier or resonance calculated, and a negative one means that the step gives out energy. Single points in PySCF, in a triple-zeta basis with diffuse functions (quadruple zeta for CCSD(T)), on ωB97X-D3(BJ) structures, with a shared spin–orbit shift and, unless the value is vertical, zero-point energy. A member may never have been made. Each ion has the lowest form that any start reached. Other isomers weren't searched for, and may lie lower. Thresholds of attachment aren't checked against measurements."], "members": [{"member": "e⁻ + ZrF(OH) → ZrF + OH⁻", "note": "The methods disagree on the spin of ZrF: the quartet is lower in PBE0-D3(BJ) and r²SCAN-D4, by up to 0.18 eV. The relaxed ZrF is taken as the doublet in every method. The singlet of ZrF(OH) lies too close to its triplet to be sure of its spin. Its own record has more doubts.", "ωB97M-V": 3.69, "PBE0-D3(BJ)": 4.03, "r²SCAN-D4": 3.94, "B2GP-PLYP-D3(BJ)": 3.8, "CCSD(T)": 3.61}, {"member": "e⁻ + ZrF(OH)2 → ZrF(OH) + OH⁻", "note": "The singlet of ZrF(OH) lies too close to its triplet to be sure of its spin.", "ωB97M-V": 4.05, "PBE0-D3(BJ)": 4.0, "r²SCAN-D4": 3.99, "B2GP-PLYP-D3(BJ)": 4.03, "CCSD(T)": 4.03}, {"member": "e⁻ + ZrF(OH)3 → ZrF(OH)2 + OH⁻", "ωB97M-V": 3.73, "PBE0-D3(BJ)": 3.7, "r²SCAN-D4": 3.69, "B2GP-PLYP-D3(BJ)": 3.72, "CCSD(T)": 3.7}], "agreement": {"margin": 0.05, "all methods": {"on_each_member's_sign": {"agree": 3, "disagree": 0}, "on_each_pair's_order": {"agree": 1, "disagree": 1, "too_close_to_tell": 1}}, "PBE0-D3(BJ) against ωB97M-V": {"on_each_member's_sign": {"agree": 3, "disagree": 0}, "on_each_pair's_order": {"agree": 1, "disagree": 0, "too_close_to_tell": 2}, "mean_difference": 0.0867, "mean_absolute_difference_as_percent_of_the_mean_size": 3.7, "mean_absolute_difference_in_changes_between_members_as_percent_of_their_mean_size": 108.3}, "r²SCAN-D4 against ωB97M-V": {"on_each_member's_sign": {"agree": 3, "disagree": 0}, "on_each_pair's_order": {"agree": 1, "disagree": 0, "too_close_to_tell": 2}, "mean_difference": 0.05, "mean_absolute_difference_as_percent_of_the_mean_size": 3.1, "mean_absolute_difference_in_changes_between_members_as_percent_of_their_mean_size": 86.1}, "B2GP-PLYP-D3(BJ) against ωB97M-V": {"on_each_member's_sign": {"agree": 3, "disagree": 0}, "on_each_pair's_order": {"agree": 2, "disagree": 0, "too_close_to_tell": 1}, "mean_difference": 0.0267, "mean_absolute_difference_as_percent_of_the_mean_size": 1.2, "mean_absolute_difference_in_changes_between_members_as_percent_of_their_mean_size": 36.1}, "CCSD(T) against ωB97M-V": {"on_each_member's_sign": {"agree": 3, "disagree": 0}, "on_each_pair's_order": {"agree": 2, "disagree": 0, "too_close_to_tell": 1}, "mean_difference": -0.0433, "mean_absolute_difference_as_percent_of_the_mean_size": 1.1, "mean_absolute_difference_in_changes_between_members_as_percent_of_their_mean_size": 16.7}}}, {"quantity": "the threshold at 0 K of dissociative ionisation, in eV", "methods_and_checks": ["A threshold is the least energy that an electron has to bring for the parts at rest, with no barrier or resonance calculated, and a negative one means that the step gives out energy. Single points in PySCF, in a triple-zeta basis with diffuse functions (quadruple zeta for CCSD(T)), on ωB97X-D3(BJ) structures, with a shared spin–orbit shift and, unless the value is vertical, zero-point energy. A member may never have been made. Each ion has the lowest form that any start reached. Other isomers weren't searched for, and may lie lower. The check that follows covers only the members that are marked as within it. On 16 measured thresholds of dissociative ionisation (of halomethanes, three hydrides and three carbonyls), ωB97M-V is off by a mean of 0.25 eV (2.1%), which passes the limit of 3% that was set beforehand, as do its trends."], "members": [{"member": "e⁻ + ZrF(OH) → ZrF⁺ + OH + 2 e⁻", "note": "The singlet of ZrF(OH) lies too close to its triplet to be sure of its spin.", "ωB97M-V": 12.16, "PBE0-D3(BJ)": 12.16, "r²SCAN-D4": 12.2, "B2GP-PLYP-D3(BJ)": 12.24, "CCSD(T)": 12.29}, {"member": "e⁻ + ZrF(OH)2 → ZrF(OH)⁺ + OH + 2 e⁻", "ωB97M-V": 12.33, "PBE0-D3(BJ)": 12.24, "r²SCAN-D4": 12.25, "B2GP-PLYP-D3(BJ)": 12.43, "CCSD(T)": 12.49}, {"member": "e⁻ + ZrF(OH)3 → ZrF(OH)2⁺ + OH + 2 e⁻", "ωB97M-V": 12.23, "PBE0-D3(BJ)": 12.08, "r²SCAN-D4": 12.08, "B2GP-PLYP-D3(BJ)": 12.28, "CCSD(T)": 12.34}], "agreement": {"margin": 0.05, "all methods": {"on_each_member's_sign": {"agree": 3, "disagree": 0}, "on_each_pair's_order": {"agree": 1, "disagree": 1, "too_close_to_tell": 1}}, "PBE0-D3(BJ) against ωB97M-V": {"on_each_member's_sign": {"agree": 3, "disagree": 0}, "on_each_pair's_order": {"agree": 2, "disagree": 1}, "mean_difference": -0.08, "mean_absolute_difference_as_percent_of_the_mean_size": 0.7, "mean_absolute_difference_in_changes_between_members_as_percent_of_their_mean_size": 88.2}, "r²SCAN-D4 against ωB97M-V": {"on_each_member's_sign": {"agree": 3, "disagree": 0}, "on_each_pair's_order": {"agree": 1, "disagree": 1, "too_close_to_tell": 1}, "mean_difference": -0.0633, "mean_absolute_difference_as_percent_of_the_mean_size": 0.7, "mean_absolute_difference_in_changes_between_members_as_percent_of_their_mean_size": 111.8}, "B2GP-PLYP-D3(BJ) against ωB97M-V": {"on_each_member's_sign": {"agree": 3, "disagree": 0}, "on_each_pair's_order": {"agree": 2, "disagree": 0, "too_close_to_tell": 1}, "mean_difference": 0.0767, "mean_absolute_difference_as_percent_of_the_mean_size": 0.6, "mean_absolute_difference_in_changes_between_members_as_percent_of_their_mean_size": 29.4}, "CCSD(T) against ωB97M-V": {"on_each_member's_sign": {"agree": 3, "disagree": 0}, "on_each_pair's_order": {"agree": 2, "disagree": 0, "too_close_to_tell": 1}, "mean_difference": 0.133, "mean_absolute_difference_as_percent_of_the_mean_size": 1.1, "mean_absolute_difference_in_changes_between_members_as_percent_of_their_mean_size": 29.4}}}, {"quantity": "the threshold at 0 K of dissociative attachment, with the electron on what remains, in eV", "methods_and_checks": ["A threshold is the least energy that an electron has to bring for the parts at rest, with no barrier or resonance calculated, and a negative one means that the step gives out energy. Single points in PySCF, in a triple-zeta basis with diffuse functions (quadruple zeta for CCSD(T)), on ωB97X-D3(BJ) structures, with a shared spin–orbit shift and, unless the value is vertical, zero-point energy. A member may never have been made. Each ion has the lowest form that any start reached. Other isomers weren't searched for, and may lie lower. Thresholds of attachment aren't checked against measurements."], "members": [{"member": "e⁻ + ZrF(OH) → ZrF⁻ + OH", "note": "The singlet of ZrF(OH) lies too close to its triplet to be sure of its spin. In the reference determinant of B2GP-PLYP-D3(BJ), ZrF⁻ is a mixture of spins (⟨S²⟩ is 2.21, against 2.00 for a pure triplet), which makes B2GP-PLYP-D3(BJ) less sure.", "ωB97M-V": 4.61, "PBE0-D3(BJ)": 4.62, "r²SCAN-D4": 4.7, "B2GP-PLYP-D3(BJ)": 4.83, "CCSD(T)": 4.61}, {"member": "e⁻ + ZrF(OH)2 → ZrF(OH)⁻ + OH", "ωB97M-V": 4.88, "PBE0-D3(BJ)": 4.9, "r²SCAN-D4": 4.95, "B2GP-PLYP-D3(BJ)": 4.94, "CCSD(T)": 4.85}, {"member": "e⁻ + ZrF(OH)3 → ZrF(OH)2⁻ + OH", "ωB97M-V": 4.98, "PBE0-D3(BJ)": 4.87, "r²SCAN-D4": 4.93, "B2GP-PLYP-D3(BJ)": 4.95, "CCSD(T)": 4.87}], "agreement": {"margin": 0.05, "all methods": {"on_each_member's_sign": {"agree": 3, "disagree": 0}, "on_each_pair's_order": {"agree": 2, "disagree": 0, "too_close_to_tell": 1}}, "PBE0-D3(BJ) against ωB97M-V": {"on_each_member's_sign": {"agree": 3, "disagree": 0}, "on_each_pair's_order": {"agree": 2, "disagree": 0, "too_close_to_tell": 1}, "mean_difference": -0.0267, "mean_absolute_difference_as_percent_of_the_mean_size": 1.0, "mean_absolute_difference_in_changes_between_members_as_percent_of_their_mean_size": 35.1}, "r²SCAN-D4 against ωB97M-V": {"on_each_member's_sign": {"agree": 3, "disagree": 0}, "on_each_pair's_order": {"agree": 2, "disagree": 0, "too_close_to_tell": 1}, "mean_difference": 0.0367, "mean_absolute_difference_as_percent_of_the_mean_size": 1.5, "mean_absolute_difference_in_changes_between_members_as_percent_of_their_mean_size": 37.8}, "B2GP-PLYP-D3(BJ) against ωB97M-V": {"on_each_member's_sign": {"agree": 3, "disagree": 0}, "on_each_pair's_order": {"agree": 2, "disagree": 0, "too_close_to_tell": 1}, "mean_difference": 0.0833, "mean_absolute_difference_as_percent_of_the_mean_size": 2.1, "mean_absolute_difference_in_changes_between_members_as_percent_of_their_mean_size": 67.6}, "CCSD(T) against ωB97M-V": {"on_each_member's_sign": {"agree": 3, "disagree": 0}, "on_each_pair's_order": {"agree": 2, "disagree": 0, "too_close_to_tell": 1}, "mean_difference": -0.0467, "mean_absolute_difference_as_percent_of_the_mean_size": 1.0, "mean_absolute_difference_in_changes_between_members_as_percent_of_their_mean_size": 29.7}}}]}